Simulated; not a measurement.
{"formula": "BiNiSbO6", "space_group": "P4_2nm", "property": "effective masses", "method": {"name": "r²SCAN+U without spin–orbit coupling or phonons, as the bare bands' conductivity masses, averaged over each edge's carriers at 300 K", "program": "The DFT code and BoltzTraP2 26.3.1"}, "notes": ["A carrier's mass is the harmonic mean over directions.", "The distance to the next band is the least at one k-point, among the states within 0.1 eV of the edge.", "The masses are averaged over magnetic domains.", "Spin–orbit coupling on its heavy atoms can change the masses markedly.", "The moments are held in their order, which a real crystal may have lost at 300 K. Another order, even of nearly the same energy, can halve or double a heavy mass.", "These masses can depend strongly on the U, and with the same U two codes differed by a quarter in one of our tests. Real carriers in such a crystal may hop as small polarons, which are left out.", "The remaining notes are on the crystal's structure and ground state.", "In our tests on oxides of divalent Mn or Ni, the gap in r²SCAN with a U was mostly too narrow, by up to 1.8 eV.", "r²SCAN+U can choose the wrong magnetic order, or give one to a crystal that really has none."], "caution": "Some of these results are doubtful; see the notes after them.", "values": {"electron_mass_mₑ": 0.25, "electron_masses_by_direction_mₑ": {"in the ab plane": 0.26, "along c": 0.23}, "electron_density_of_states_mass_mₑ": 0.24, "effective_density_of_conduction_states_at_300_K_per_cm3": 2.9e+18, "distance_to_the_next_conduction_band_of_its_spin_eV": 1.67, "hole_mass_mₑ": 8.9, "hole_masses_by_direction_mₑ": {"in the ab plane": 16, "along c": 4.8}, "hole_density_of_states_mass_mₑ": 14, "effective_density_of_valence_states_at_300_K_per_cm3": 1.3e+21, "distance_to_the_next_valence_band_of_its_spin_eV": 0.0}, "structure": {"cell": {"a": 4.747, "c": 9.491}, "sites": [["Bi", "2a", 0, 0, 0], ["Ni", "2a", 0, 0, 0.3317], ["Sb", "2a", 0, 0, 0.6653], ["O", "4c", 0.1871, 0.1871, 0.5035], ["O", "4c", 0.1943, 0.1943, 0.8246], ["O", "4c", 0.2021, 0.2021, 0.1684]], "relaxed_in": "r²SCAN+U (U = 2.4 eV on Ni)", "starting_structure": "a calculated one from the Alexandria database"}, "ground_state": {"method": "r²SCAN+U", "program": "dft", "energy_above_hull_meV_per_atom": 17, "magnetic_order": "antiferromagnetic"}, "notes_on_the_results": {"notes": ["The gap of these bands, 0.60 eV, is well under HSE06's, 1.39, but HSE06 can overstate the gaps of such compounds, so either may be the nearer.", "The real crystal may be a metal, without these band edges.", "The magnetic cell is twice as large as the crystal's primitive cell. That folds the bands, so the next band can be the same one, brought from another wavevector.", "The remaining notes are on the crystal's structure and ground state.", "The ground state's band edges weren't searched for again with spin–orbit coupling, so its gap with that may be too wide."], "on_the_method": {"known_error": "We have no test on magnets or on bands as narrow as its holes', whose masses depend strongly on the functional and the U, and whose real carriers often hop as small polarons."}}, "run_times": {"this_property": ["r²SCAN+U single point with band energies, 9 runs (36 atoms, 96 k-points, spin-polarised): from 72 s (bands at 1 k-point) to 5.6 min (bands at 255 k-points) on 16 vCPUs (AMD EPYC), summing to 33 min.", "BoltzTraP2, band interpolation and Boltzmann transport (36 atoms, 22 bands, 661 irreducible k-points): 30 s on 4 vCPUs (AMD EPYC).", "Together these used 9.0 vCPU-hours."]}}